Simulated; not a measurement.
{"film": "amorphous InGaZnO₄", "defect": "an oxygen vacancy", "method": "Plane-wave PAW DFT in VASP 6.6.1, with the potentials In_d, Ga_d_GW, Zn, O and H, at 450 eV, in a periodic amorphous cell of about 72 metal atoms, made self-consistent at the one k-point (¼, ¼, ¼). Each run begins with a rough one in PBEsol, which in a charged cell gives a BRMIX warning, as it starts from neutral atoms. Every run is a single point at a structure that r²SCAN relaxed in our DFT code, in a cell that a learned potential had quenched. A defect's structure is a minimum from a search about one site. It needn't be the lowest there, nor its charge the stable one. The cell has one defect for about 100 O, and a uniform background cancels any charge. Its O are matched to the perfect film's by the least movement, which also names any vacant site, and a distance from the defect is from the nearest of that site and its H. r²SCAN and LAK are meta-GGAs, and HSE06 is a screened hybrid. A shift is a core electron's binding energy, as XPS sees it, less its element's mean in the perfect cell. An initial-state shift has no hole, and is that of the depth of r²SCAN's 1s level, for the metals too. A shift with the hole comes from the cost in total energy of taking an electron from one atom's O 1s, In 3d, Ga 2p or Zn 2p shell and out of the cell, while the valence electrons relax, without spin, and the atoms and the other core electrons are held. That cost less the 1s level's depth is set against its mean over eight O, or two atoms of that metal, drawn at random from the perfect cell, and the difference is added to the initial-state shift. A defect's cell is aligned with the perfect one on the levels of the half of the atoms that lie furthest from the defect. The atoms described are any hydroxyl's O, the nearest metal to any H on metal and, where electrons are trapped, the nearby metal or pair of metals whose spheres gain most s electrons in r²SCAN. Beside an H, those must also match the metals that hold the electrons in our DFT code. If that leaves no O or no metal, the most changed one is added, which is that within 4 Å whose 1s level the defect moves most, up or down. In, Ga and Zn count as bonded to O within 2.65, 2.35 and 2.5 Å, and to H within 2.45, 2.2 and 2.25, and H to O within 1.3.", "film's_making": "The film is modelled by 8 cubic, periodic and stoichiometric cells of 168 atoms, with no surface and no hydrogen of their own. A learned potential cooled each from a melt, at 10 K/ps from 1,900 to 700 K, at no pressure. r²SCAN relaxed the cells to zero pressure, though a cube keeps a shear stress of about 1 GPa, and aged them: it put a vacancy (neutral, and +2) or a proton at each O, or a hydride beside each metal atom, relaxed, undid that and relaxed again, and kept any form that was over 0.04 eV lower with no O–O or metal–metal bond. A wider search can still find lower ones. A sputtered or ALD film isn't made so, and its structure may differ.", "known_errors": "An initial-state shift can have the wrong sign beside a defect: in our first 450 or so defects, r²SCAN's hole added 0.4 to 1.0 eV at a hydroxyl, and took 0.3 to 1.0 eV from a metal with trapped electrons, 0.2 ± 0.1 from a hydride's metal and 0.1 ± 0.2 from an O beside a vacancy. Beside a charged defect that was alone, with no free carriers, the shifts would be roughly 0.2 eV higher for each positive charge and lower for each negative one, which can be 100% of them, and that isn't added. The few drawn atoms leave the zero of the shifts with a hole unsure by about 0.04 eV, or 8% of a shift of 0.5 eV. In five defects' cells, a cutoff of 600 eV or four k-points moved r²SCAN's shifts by at most 0.01 eV, or 2% of their mean size. Between gases, such shifts were within about 5% of those of PySCF with all electrons, though each metal had only two or three gases. No larger cell was tried, and no second code has repeated a film.", "lab_check": "Against hydroxyls' measured O 1s shifts in eight crystalline hydroxides and oxyhydroxides, r²SCAN's were 14% (0.16 eV) off on average, mostly too small, which passes our bar of 25%. LAK's and HSE06's were 12% off. In amorphous InGaZnO₄, ZnGa₂O₄ and ZnAl₂O₄, seven separations of O 1s from a metal's line, less the same in that metal's own oxide, were 92% (0.23 eV) off in r²SCAN, which misses that bar, though the sources themselves scatter by 0.1 to 0.3 eV. The shifts of metal–metal bonds in GaSe and InSe had the right sign and were 33% too small, but are too few for a test. No shift at a vacancy or a hydride was checked.", "series": "XPS shifts: oxygen vacancies in amorphous InGaZnO₄", "cell": {"name": "cell 3, site 99", "atoms_with_no_defect": "In24 Ga24 Zn24 O96", "side_Å": 12.92, "film's_density_g/cm³": 5.84}, "charge": "0", "metals_about_the_vacant_site_in_the_perfect_film": "InZn2", "atoms_within_4_Å_of_the_defect_or_described_below,_by_their_numbers_in_this_cell,_xyz_in_Å": "the vacant site: 0.00 0.00 0.00; Zn 53: -0.95 -0.32 -1.56; In 2: 1.14 1.49 0.00; Zn 65: 0.12 -0.09 2.26; O 85: 0.76 -1.81 1.60; O 76: -0.69 2.60 0.74; O 159: 1.91 0.84 1.90; Ga 36: 0.63 -2.77 0.04; O 138: -1.60 1.52 -1.99; Ga 34: -2.16 2.06 -0.31; O 97: -1.71 0.55 2.62; O 75: -0.13 -1.33 -2.94; O 140: 1.98 -2.30 -1.13; O 82: -2.70 -1.23 -1.35; Zn 57: 2.21 -0.85 -2.47; O 111: -1.13 -3.22 -0.35; O 74: 3.05 1.60 -1.01; O 105: -3.50 0.99 0.32; O 153: 1.44 0.76 -3.32; Zn 54: -0.08 2.09 -3.14; In 10: 2.65 -1.39 2.30; Ga 38: -2.80 -2.55 -0.10; Zn 69: -1.15 2.45 2.70; Ga 29: -3.40 0.10 1.92; O 106: -3.16 -1.78 1.57", "about_this_form": ["In r²SCAN this form's highest filled level lies 0.3 to 0.7 eV under the conduction edge. "], "atoms": [{"line": "O 1s of atom 85", "is": "the most changed O within 4 Å", "neighbours_(and_how_many_O_each_metal_has)": "Ga at 1.83 Å (4 O), Zn at 1.95 Å (4 O), In at 2.06 Å (5 O)", "from_the_defect_Å": 2.53, "in_the_perfect_film": "Ga at 1.83 Å (4 O), Zn at 1.98 Å (5 O), In at 2.04 Å (5 O)", "moved_from_there_Å": 0.28, "initial-state_shift_in_r²SCAN_eV": 0.24, "of_which_the_change_from_the_perfect_film_eV": 0.28, "shift_with_the_hole_eV": {"r²SCAN": 0.17, "LAK": 0.16, "HSE06": 0.17}}, {"line": "In 3d of atom 2", "is": "a metal with a share of the trapped electrons", "neighbours": "O at 2.15, 2.16, 2.27 and 2.43 Å; nearest metal Zn at 2.94 Å", "from_the_defect_Å": 1.88, "in_the_perfect_film": "O at 2.08, 2.09, 2.12, 2.16 and 2.27 Å; nearest metal Zn at 2.94 Å", "moved_from_there_Å": 0.32, "s_electrons_gained_in_r²SCAN": 0.14, "initial-state_shift_in_r²SCAN_eV": 0.29, "of_which_the_change_from_the_perfect_film_eV": 0.18, "shift_with_the_hole_eV": {"r²SCAN": -0.52, "LAK": -0.49, "HSE06": -0.61}}], "other_atoms_within_4_Å": {"columns": "the atom (and its neighbours), its distance from the defect in Å, its initial-state shift in r²SCAN, and the change in that from the perfect film, in eV", "rows": ["Zn 53 (3 O, was 4 O) 1.85 0.58 0.99", "Zn 65 (4 O, was 5 O) 2.27 0.43 0.46", "O 76 (In2GaZn) 2.79 0.23 -0.17", "O 159 (In3Zn) 2.82 -0.10 0.22", "Ga 36 (4 O) 2.84 0.10 0.09", "O 138 (InGaZn2) 2.97 0.35 0.13", "Ga 34 (4 O) 3.00 0.12 -0.02", "O 97 (InGaZn2) 3.18 0.71 0.17", "O 75 (InGaZn2) 3.23 -0.13 0.10", "O 140 (InGaZn) 3.25 0.05 0.02", "O 82 (Ga2Zn) 3.26 0.05 0.10", "Zn 57 (5 O) 3.42 0.11 0.07", "O 111 (InGa2) 3.43 0.19 0.01", "O 74 (In4) 3.59 -0.20 -0.20", "O 105 (Ga2Zn) 3.65 0.16 0.04", "O 153 (In2Zn2) 3.70 -0.30 -0.01", "Zn 54 (4 O) 3.77 0.20 0.09", "In 10 (5 O) 3.78 0.25 0.18", "Ga 38 (4 O) 3.79 0.42 0.04", "Zn 69 (4 O) 3.82 0.06 0.01", "Ga 29 (4 O) 3.90 0.48 0.09", "O 106 (Ga3) 3.96 0.89 -0.01"]}, "initial-state_shifts_in_r²SCAN_of_the_cell's_95_O": {"mean_change_from_the_perfect_film_of_the_13_within_4_Å_eV": 0.05, "greatest_eV": {"here": 0.98, "at_the_same_sites_in_the_perfect_film": 1.0}, "number_over_+0.8_eV": {"here": 2, "at_the_same_sites_in_the_perfect_film": 2}}, "mean_seconds_for_one_hole_on_16_vCPUs,_with_the_last_two_starting_from_r²SCAN's_orbitals": {"the start in PBEsol": 333, "r²SCAN": 637, "LAK": 670, "HSE06": 2832}, "run_times": ["r²SCAN ground state, with core levels and field gradients, in VASP, 2 runs (167 to 168 atoms): 440 to 465 s each on 16 vCPUs (AMD EPYC).", "single points with a core hole in r²SCAN, then LAK, then HSE06, in VASP, 2 runs (167 atoms): 4,305 to 4,644 s each on 16 vCPUs (AMD EPYC, Intel Xeon).", "LAK ground state, with core levels and field gradients, in VASP (167 atoms): 1,095 s on 16 vCPUs (AMD EPYC).", "HSE06 ground state, with core levels and field gradients, in VASP (167 atoms): 2,727 s on 16 vCPUs (Intel Xeon)."]}